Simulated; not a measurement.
{"formula": "RbMnICl2", "space_group": "P2_1/m", "property": "magnetic ground state among collinear orders", "method": {"name": "r²SCAN+U+rVV10 (U = 1.7 eV on Mn)", "program": "our DFT code", "known_error": "On oxides and halides with a U in our tests, it told rightly whether a magnet has a net moment or is an antiferromagnet in 158 of 184, missed measured ordered moments by 0.3 μB on average, and gave an order to 10 of 11 that really have none. Its competing phases and elements may have used any of our builds. Put on one zero, their energies agreed within 0.13 meV per atom in nine of ten, but about one magnetic run in fifty ended in another state."}, "notes": ["The moments are spins alone, and a site's is that within a sphere whose radius is about 0.4 of its atom's shortest bond.", "The values with spin–orbit coupling rest on a further run, with no atom moved and the spins started along c. All the others leave it out.", "In our tests on five chlorides and bromides, the gap in r²SCAN with a U was up to 1.5 eV too narrow.", "With spin–orbit coupling a gap in r²SCAN+U+rVV10 is usually too narrow, so it needn't be nearer the real one than the gap without."], "caution": "Some of these results are doubtful; see the notes after them.", "structure": {"cell": {"a": 8.569, "b": 5.311, "c": 7.451, "beta": 93.36}, "sites": [["Rb", "2e", 0.1645, 0.25, 0.2742], ["Mn", "2e", 0.4489, 0.25, 0.813], ["I", "2e", 0.131, 0.25, 0.7684], ["Cl", "2e", 0.5321, 0.25, 0.1337], ["Cl", "2e", 0.6443, 0.25, 0.6094]], "relaxed_in": "r²SCAN+U+rVV10 (U = 1.7 eV on Mn)", "starting_structure": "a calculated one from the Alexandria database"}, "values": {"magnetic_order": "antiferromagnetic", "kind_of_order_is_decided_in_this_method": true, "net_moment_μB_per_formula_unit": 0.0, "site_moments_μB": {"Mn": [4.32, -4.32]}, "with_spin_orbit": {"sizes_of_spin_moments_μB": {"Mn": 4.32}}, "without_it_on_the_same_k_points": {"sizes_of_spin_moments_μB": {"Mn": 4.32}}, "list_of_orders": [{"order": "the ground state's order (spins opposed in half of the Mn–Mn pairs at 3.91 Å, all at 5.31 Å, half at 5.48 Å, all at 7.45 Å and all at 8.57 Å)", "energy_meV_per_magnetic_atom": -11.9}, {"order": "spins opposed in half of the Mn–Mn pairs at 3.91 Å, all at 5.31 Å, half at 5.48 Å, all at 7.45 Å and none at 8.57 Å", "energy_meV_per_magnetic_atom": -11.9}, {"order": "spins opposed in half of the Mn–Mn pairs at 3.91 Å, all at 5.31 Å, half at 5.48 Å, none at 7.45 Å and none at 8.57 Å", "energy_meV_per_magnetic_atom": -11.9}, {"order": "spins opposed in half of the Mn–Mn pairs at 3.91 Å, all at 5.31 Å, half at 5.48 Å, none at 7.45 Å and all at 8.57 Å", "energy_meV_per_magnetic_atom": -11.8}, {"order": "parallel spins", "energy_meV_per_magnetic_atom": 0}]}, "ground_state": {"method": "r²SCAN+U+rVV10", "program": "our DFT code", "energy_above_hull_meV_per_atom": 64}, "repeats": [{"of": "relaxation and ground state", "report": ["VASP relaxed RbMnICl₂ again in r²SCAN+U+rVV10, from our DFT code's structure but with its own starting spins, with VASP's own PAW files. Our DFT code's values are in brackets.", "It has space group P2_1/m, with a = 8.594 Å (8.569 Å), b = 5.303 Å (5.311 Å), c = 7.466 Å (7.451 Å), β = 93.47° (93.36°), and no atom shifted by more than 0.009 Å within the cell.", "Formation energy: −1.611 eV per atom (−1.623).", "Volume: 33.96 Å³ per atom (33.85).", "Gap: 4.40 eV (4.46).", "Net moment: 0.00 μB per formula unit (0.00).", "Largest site moment: 4.34 μB (4.32).", "VASP's U acts within its atomic spheres, on other orbitals than our DFT code's, so the codes differ more than they would without a U. VASP's fitted energies for Mn and Cl were matched to our DFT code's results, so the formation energies agree partly by construction.", "Magnetism: antiferromagnetic, with no net moment. Spins are opposed in half of the Mn–Mn pairs at 3.90 Å and in all at 5.30 Å. The spins form alternating (011) layers, 4.3 Å apart. The pairs that Cl bridges at over 140° are Mn–Cl–Mn at 5.30 Å (162°), all opposed. The moments within atomic spheres, whose radii are about 0.4 of each atom's shortest bond and so grow with it, are Mn ±4.34, Cl2 ±0.03 μB.", "This is the lowest state found from 12 collinear starts. On the structure relaxed from parallel spins, rougher runs with fewer k-points give the states these energies in meV per Mn, by the share of Mn–Mn pairs that are opposed: this order (half at 3.90 Å, all at 5.30 Å, half at 5.50 Å, all at 7.47 Å and none at 8.59 Å), −12.8; half at 3.90 Å, all at 5.30 Å, half at 5.50 Å, none at 7.47 Å and none at 8.59 Å, −12.7; half at 3.90 Å, all at 5.30 Å, half at 5.50 Å, all at 7.47 Å and all at 8.59 Å, −12.6; half at 3.90 Å, all at 5.30 Å, half at 5.50 Å, none at 7.47 Å and all at 8.59 Å, −12.2; parallel, 0. With the full k-points, and relaxed only where that promised a gain, this state lies 12.8 meV per Mn below parallel spins. Relaxing this order promised next to no gain, so its structure is the one to which the parallel start relaxed. The list leaves out further states, from −0.9 up."], "run_times": {"this_calculation": ["VASP, r²SCAN+U+rVV10 single point, 5 runs (10 atoms, spin-polarised, light settings): from 6.0 min to 79 min (both of those: 24 k-points) on 4 vCPUs (AMD EPYC), summing to 2.4 h.", "VASP, r²SCAN+U+rVV10 single point, 14 runs (spin-polarised): from 4.8 min (20 atoms, 12 k-points, light settings) to 24 min (20 atoms, 36 k-points) on 16 vCPUs, summing to 2.7 h.", "The learned potential PET-OMat, finite-difference Hessian to precondition DFT's relaxation (10 atoms): 7 s on 4 vCPUs (Intel Xeon).", "VASP, r²SCAN+U+rVV10 relaxation (10 atoms, 18 k-points, spin-polarised, 3 steps): 11 min on 16 vCPUs (AMD EPYC).", "VASP, r²SCAN+U+rVV10 single point with band energies (20 atoms, 36 k-points, bands at 82 k-points, spin-polarised): 40 min on 32 vCPUs (AMD EPYC).", "Together these used 77 vCPU-hours."]}}], "notes_on_the_results": {"notes": ["By their coarse meshes of k-points, the list's energies can be several meV off.", "The crystal's relaxation moved far from the starting structure.", "Spins are opposed in half of the Mn–Mn pairs at 3.91 Å and in all at 5.31 Å. The spins form alternating (111) layers, 3.8 Å apart. The pairs that Cl bridges at over 140° are Mn–Cl–Mn at 5.31 Å (162°), all opposed.", "This is the lowest state found from 18 collinear starts. The list's distances and energies, per Mn, are from rougher runs with fewer k-points, on the structure relaxed from parallel spins. With the full k-points, and relaxed only where that promised a gain, this state lies 11.9 meV per Mn below parallel spins. Relaxing this order promised next to no gain, so its structure is the one to which the parallel start relaxed. The list leaves out further states, from −0.7 up."]}}